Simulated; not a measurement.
{"fragment": "SiBrI3", "formula": "SiBrI3", "face": "tetragonal MoSi₂(112)", "about": "Part of a network of reactions for the thermal atomic layer deposition of MoSi2 on itself. The slab was cut from the crystal at rev-vdW-DF2's lattice (a = 3.215, c = 7.867 Å), and is 8.3 Å thick, with its lowest 57% of atoms held and Si outermost. In rev-vdW-DF2 it had the lowest surface energy of 19 endings of 9 low-index faces that aren't polar, each in its smallest cell, at chemical potentials midway between those of the film's equilibria with its two neighbouring solids. In rev-vdW-DF2's tests of this slab with Cl, CO and an adatom, a finer k-mesh than the energies' moved an energy of adsorption by up to 0.02 eV (1.8%), a wider cell (where the site was the same) by 0.03 eV (2.3%), and more held layers by 0.09 eV (7.4%), where the percentages are of those energies' mean size. Its outer atoms shift off their symmetric places, in patterns that lie within 0.02 eV a cell of one another. The film is taken to be this form of the crystal, though it may grow in another, or be amorphous.", "method": "Plane-wave PAW DFT. rev-vdW-DF2 made the structures and vibrations, from starts that learned potentials proposed, and r²SCAN+rVV10, optB88-vdW and RPBE are single points on those structures. optB88-vdW is close kin to rev-vdW-DF2, so their agreement shows little, and RPBE has no dispersion, so it binds large fragments too weakly. A star marks what is adsorbed. Each fragment is alone in its cell on a clean face, where a film that grows is crowded and rough. Energies are electronic, with no zero-point energy unless they say so. The slab is Mo24Si60, with its lowest 48 atoms held, in a cell of 1.24 nm² by 27.5 Å, with a dipole correction. Its k-mesh is 2×2 shifted for structures and 3×3 for energies, which are extrapolated from a Gaussian smearing of 0.2 eV. Each energy had a search for lower electronic states. rev-vdW-DF2's also tested for a magnet, and the other methods have spin only where it found one. Free molecules and solids were relaxed in rev-vdW-DF2 too, in cells and meshes of their own, and each method has one cutoff for them and the slab. Atoms count as bonded within 1.22 times the sum of their covalent radii plus 0.1 Å, and hollows of different stacking aren't told apart. Wavenumbers are with the slab held still, so by the reduced mass the stretch of a bond to one of its atoms is too low, by up to about half where that atom is much the lighter.", "search": "The learned potential PET-MAD relaxed 112 starts, which were made by bringing the free molecule down onto the face, so a form that lies behind a barrier isn't among them. It then tried 96 changes to the lowest. Another learned potential relaxed 144 more starts. DFT relaxed 5 of the proposed structures.", "known_errors": ["Against 9 binding energies of H, O and small molecules on Ru, Rh and Ir, derived from measurements, the mean absolute error was 0.33 eV (29% of the mean size) in rev-vdW-DF2, 0.49 (43%) in r²SCAN+rVV10, 0.33 (29%) in optB88-vdW and 0.29 (25%) in RPBE. In rev-vdW-DF2, all of them were too strong. RPBE's error is mostly that of NH₃ and two alkanes, which it binds too weakly or not at all. In rev-vdW-DF2, 7 differences between them of over 0.2 eV (0.61 on average) were 25% off, and 100% had the right sign. So rev-vdW-DF2 missed our pass mark (0.2 eV and 25%, with differences under 50% off and 85% right in sign). Trends between faces are barely tested. No measured case had a halogen, a precursor or a large ligand, or was on Mo or a compound.", "A random 75 early fragments were searched again, about three times as hard and from another seed. In rev-vdW-DF2 that found a state over 0.1 eV lower (3% of a mean formation energy) in 6 of them, by at most 0.8 eV. The larger ones among them had had about 50 to 65 starts on PET-MAD, where later ones have 112."], "adsorption_energy_eV": {"reaction": "SiBrI3(g) → SiBrI3*", "rev-vdW-DF2": -0.84, "r²SCAN+rVV10": -0.81, "optB88-vdW": -0.95, "RPBE": 0.28, "range": "1.23 eV, 171% of their mean size (0.14 eV without RPBE)", "signs": "differ, but only by RPBE's"}, "formation_energy_eV": {"reaction": "HBr(g) + SiH4(g) + 3 HI(g) → SiBrI3* + 4 H2(g)", "rev-vdW-DF2": -3.58, "r²SCAN+rVV10": -3.65, "optB88-vdW": -3.76, "RPBE": -2.11, "range": "1.65 eV, 50% of their mean size (0.18 eV without RPBE)", "signs": "agree"}, "desorption": {"about": "Whole, by detailed balance with an ideal gas, assuming that every collision sticks with no barrier, on 15 sites a nm². It may react sooner. The adsorbate's atoms vibrate harmonically on a rigid slab, with imaginary modes and those under 50 cm⁻¹ raised to that, which understates the entropy of what is loosely bound.", "°C": [200, 300, 400], "rev-vdW-DF2_zero_point_change_on_adsorbing_eV": 0.01, "free_energy_of_adsorption_at_10_Pa_eV": {"rev-vdW-DF2": [0.51, 0.77, 1.04], "r²SCAN+rVV10": [0.54, 0.8, 1.07], "optB88-vdW": [0.4, 0.67, 0.93]}, "log10_rate_constant_per_s": {"rev-vdW-DF2": [9.0, 10.3, 11.3], "r²SCAN+rVV10": [9.3, 10.6, 11.5], "optB88-vdW": [7.8, 9.4, 10.5], "range": [1.5, 1.2, 1.0]}, "unbound_at_this_structure_or_too_weakly_bound_for_a_rate_in": ["RPBE"]}, "in_rev-vdW-DF2": {"bonded": "I to 1 Si", "bonds_to_the_slab_Å": {"I5–Si(s)": [3.0]}, "own_bonds_Å": {"Br1–Si2": 2.23, "Si2–I3": 2.48, "Si2–I4": 2.48, "Si2–I5": 2.54}, "bader_charge_e": -0.05, "bader_charges_e": {"Br1": -0.61, "Si2": 1.57, "I3": -0.36, "I4": -0.33, "I5": -0.32}, "work_function_eV": {"clean": 4.58, "with_it": 4.44}, "largest_move_of_a_slab_atom_Å": 0.06, "wavenumbers_cm-1": "6 13 19 27 30 32 61 61 81 84 90 132 330 364 427", "poses_and_their_eV_above_it_on_the_structures_mesh": [["I to 1 Si", 0.0], ["no bond to the slab", 0.09]], "structure_Å": "Br1 0.00 0.00 5.96; Si2 0.04 -0.06 3.73; I3 0.64 -2.35 2.96; I4 -2.09 0.74 2.74; I5 1.89 1.49 2.96; Si(s) 2.08 1.38 -0.04"}, "run_times": ["a search for a fragment's poses with the learned potential PET-MAD (89 atoms): 561 s on 16 vCPUs (AMD EPYC).", "relaxations with a learned potential, and not DFT (89 atoms): 18 s on one shared H100.", "rev-vdW-DF2 relaxation of a slab, 6 runs (84 to 89 atoms): 23 to 650 s each on 16 vCPUs (AMD EPYC, Intel Xeon).", "rev-vdW-DF2 single point on a slab, with a search for lower electronic states, 4 runs (84 to 89 atoms): 18 to 430 s each on 16 vCPUs (AMD EPYC, Intel Xeon).", "r²SCAN+rVV10 single point on a slab, with a search for lower electronic states, 2 runs (84 to 89 atoms): 123 to 342 s each on 16 vCPUs (AMD EPYC, Intel Xeon).", "optB88-vdW single point on a slab, with a search for lower electronic states, 2 runs (84 to 89 atoms): 34 to 56 s each on 16 vCPUs (AMD EPYC).", "RPBE single point on a slab, with a search for lower electronic states, 2 runs (84 to 89 atoms): 23 to 26 s each on 16 vCPUs (AMD EPYC).", "rev-vdW-DF2 force constants of an adsorbate by finite differences in the DFT code (89 atoms): 371 s on 16 vCPUs (AMD EPYC)."]}